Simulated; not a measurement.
{"property": "capture of carriers at a defect's level", "host": "zinc-blende ZnSe", "formula": "ZnSe", "space_group": "F-43m", "defect": "a vacancy of Zn", "symbol": "v_Zn", "level": "(0/-1)", "series": ["Capture at the levels of v_Zn in zinc-blende ZnSe", "Capture at the (0/-1) level of v_Zn in zinc-blende ZnSe, alone and with a neighbouring defect", "Capture at the (0/-1) level of defects on a site of Zn in zinc-blende ZnSe", "Capture at the (0/-1) level of a vacancy on a cation's site, in several hosts"], "method": "Every value is calculated by DFT, and not measured, in our plane-wave PAW DFT code. Each is under its method's name: the screened hybrid HSE06; DD-r²SCAN, which is r²SCAN with a share of 1/ε∞ = 0.156 of unscreened exact exchange; the middle-range hybrid HISS; or plain r²SCAN, whose gap is too narrow. The cell has 216 sites, on r²SCAN's lattice, with one mean-value k-point and smooth cutoffs centred on 300 eV (HSE06 and HISS) and 360 eV (DD-r²SCAN and r²SCAN). The defect's runs and the band edges take large frozen cores for Se. Each charge's start came from a search of many sites, shapes and spins in r²SCAN and HSE06, on an earlier build. HSE06 relaxed those starts. To find two states that a downhill path joins, one charge's structure is then given the other charge and relaxed. Each method relaxed both states at those spins, and followed each along the line through the minima, with closed shells kept unpolarised. Lower electronic states were searched for at both minima's structures, and not at the other points. The points take a looser SCF tolerance than the default, which moved a test's energy by under 0.2 meV. Where the carrier leaves its orbital on the defect, the difference of the two curves is extended as a straight line. Levels have Kumagai and Oba's correction (Phys. Rev. B 89, 195205), and count from that method's own band edges. The ions beyond the cell are added, as a second vibration that a point charge displaces, to the relaxation energies, Huang–Rhys factors, light, barriers and cross-sections. Cross-sections follow Alkauskas, Yan and Van de Walle (Phys. Rev. B 90, 075202), on each method's anharmonic curves. All take HSE06's electron–phonon coupling with the bands within 26 meV of the edge, uncorrected for the cell's charge, and a point charge's Sommerfeld factor at HSE06's harmonic mean mass. That analysis is by our own code. There is no spin–orbit coupling, dispersion term, vibrational entropy or narrowing of the gap by vibrations.", "lab_check": {"result": "This kind missed most of the marks that were set before it was compared with measurements. Only its levels passed. The figures are HSE06's, mostly for Si, Ge and GaN, and no gate oxide or silicon nitride was checked.", "levels": "Passed in HSE06 and DD-r²SCAN, and missed in the other two. 55 of 57 were found, and missed by 0.13 eV on average (10% of the gap), and by up to 0.67. DD-r²SCAN's missed by 0.13, HISS's by 0.18 and r²SCAN's by 0.28. Differences within a host missed by 0.14 eV, which is 90% of their mean size, though those over 0.2 eV had the right sign in 93% of pairs. The only three in oxides (Ga₂O₃ and ZnO) were all about 0.4 eV too shallow (34 to 71% of their depth). HSE06's gaps of GaN and AlN are 8% too narrow, and the other hybrids' 5 to 16% too wide. Oxides' gaps may be further off.", "relaxation_energies": "Missed. 20 were too large by 0.17 eV on average (53% of the measured mean), as an offset and not a factor, and the other hybrids' were larger still. In GaN about 0.07 eV of that comes from how the measured ones are defined. Changes within a host were good to 28%, and those over 0.1 eV had the right sign in 96% of pairs. Ten phonon energies were 37% too low, largely as they leave out the ions beyond the cell.", "light": "Missed. All 16 energies were too low, by 0.45 eV on average (17%; DD-r²SCAN's missed by 12% and HISS's by 11%) and by up to 1.3 in ZnO, though changes over 0.2 eV within a host all had the right sign. Ten widths in GaN were within 11% on average, but their order was unreliable.", "cross_sections": "Missed badly. 30 of 44 got a value. The 16 that release under three times their relaxation energy were off by a median factor of 10, and by up to 10⁵. The other 14 were off by a median factor of about 6,000, and by up to 10¹⁰ or more, nearly all too low, as were all 7 at attractive centres.", "barriers": "Missed. The cross-sections' own had a value for only 11, which missed by 0.02 eV on average, or as much as their size. Of the 16 classical barriers on the curves, 8 were under 0.1 eV, and the rest were 0.12 to 2.3 eV. So a high barrier or a small cross-section here doesn't show that the real capture is slow."}, "known_error": "A random sample, of 69 levels of 25 defects, was repeated in HSE06 in a cell about twice as large, at one k-point. In gaps over 2 eV the levels moved by 0.3% of the gap on average, the relaxation energies by 1.5% of their mean and the barriers by 5% of theirs. In narrower gaps those were 1.3%, 7% and 27%, the last mostly in a few cases. Cross-sections typically moved under twofold, but at worst by over 10⁵ (in Ge). By the later, fuller set of those repeats, about one in nine distances between the minima, and one in seven Huang–Rhys factors, moved by 10% or more. Searching 26 crossings in all coordinates changed their barriers by about 20% of their mean, and lowered 5 by over 0.1 eV. In a small cell, VASP's HSE06 repeated 172 sums of the two relaxation energies to 0.3% of their mean in the wider gaps, and to 0.5% in the narrower. In one more it ended in another electronic state, and was 55% higher. A barrier that rests on an extended curve is rough. Searching 61 defects again, with three times the random moves, found a lower state at 7 of their 183 stable charges (4%).", "definitions": "Q is the mass-weighted distance along the straight line from the higher charge's minimum (x = 0) to the lower's (x = 1). A charge's relaxation energy is its energy at the other's structure above its own minimum. Its phonon energy is from the cell's curvature along Q about that minimum, and its Huang–Rhys factor counts the phonons in its relaxation. A barrier on the curves is the least classical energy at which the two states meet, with the carrier at its band's edge. Tunnelling or a crossing off the line can make a real activation energy far lower, and a repulsive centre's field adds to it. Marcus's is (released − λ)²/4λ, for the mean relaxation energy λ, where the two are within twofold. A capture is inverted if it releases more than the final charge's relaxation energy. Light's energies are vertical ones, between the level and that band's edge. They're given where they lie in the gap and both charges keep the carrier on the defect, and don't show that it glows. A width is at half height, for a Gaussian. It takes one vibration along the line for all those in the cell, and so is narrower than they would give wherever soft and stiff ones both take part. A cross-section is for direct capture by many phonons alone, into one final structure, and is the coefficient over √(3kT/m), with the density-of-states mass. It leaves out capture through excited or hydrogen-like states, other vibrations, Auger capture and light, so a real one can be far larger. The carrier is taken to be in its band, though many oxides trap holes by themselves. A host's atom between the sites, with an empty site beside it, has sometimes just swung aside by about 1 Å, with its bonds whole. A small v is a vacancy.", "notes_with_values_in_HSE06_unless_they_name_another_method": ["Some of these results are doubtful; see the notes after them."], "band_gap_eV": {"HSE06": 2.42, "DD-r²SCAN": 2.81, "HISS": 2.86, "r²SCAN": 1.87}, "level_above_valence_band_eV": {"HSE06": 0.63, "DD-r²SCAN": 0.6, "HISS": 0.81, "r²SCAN": -0.07}, "distance_between_the_minima_u½Å": {"HSE06": 11.95, "DD-r²SCAN": 13.16, "HISS": 13.52, "r²SCAN": 12.49}, "longest_move_of_an_atom_Å": {"HSE06": 0.67, "DD-r²SCAN": 0.88, "HISS": 0.95, "r²SCAN": 0.71}, "part_of_each_relaxation_energy_from_ions_beyond_the_cell_eV": 0.06, "states": [{"charge": 0, "net_spin_μB": 0, "structure_in_HSE06": "A 4-fold site of Zn is empty. Of the host's other atoms, these have drawn together: Se–Se from 4.01 to 2.40 Å. Of the host's other atoms, these have drawn apart: Zn–Se from 2.45 to 3.66 Å and Zn–Se from 2.45 to 3.66 Å.", "relaxation_is_a_rough_one_from_an_extended_curve_in": "HSE06, DD-r²SCAN and r²SCAN", "relaxation_energy_eV": {"HSE06": 0.88, "DD-r²SCAN": 0.82, "HISS": 1.08, "r²SCAN": 0.37}, "phonon_energy_meV": {"HSE06": 24, "DD-r²SCAN": 25, "HISS": 28, "r²SCAN": 21}, "Huang_Rhys_factor": {"HSE06": 37.0, "DD-r²SCAN": 33.0, "HISS": 39.0, "r²SCAN": 17.0}}, {"charge": -1, "net_spin_μB": 1, "structure_in_HSE06": "A 4-fold site of Zn is empty.", "relaxation_energy_eV": {"HSE06": 1.92, "DD-r²SCAN": 2.06, "HISS": 2.11, "r²SCAN": 2.07}, "phonon_energy_meV": {"HSE06": 20, "DD-r²SCAN": 21, "HISS": 21, "r²SCAN": 22}, "Huang_Rhys_factor": {"HSE06": 94.0, "DD-r²SCAN": 99.0, "HISS": 100.0, "r²SCAN": 93.0}}], "electron_capture": {"reaction": "v_Zn(0) + e⁻ → v_Zn(-1)", "centre": "neutral", "energy_released_eV": {"HSE06": 1.79, "DD-r²SCAN": 2.21, "HISS": 2.05, "r²SCAN": 1.94}, "barrier_rests_on_an_extended_curve_in": "DD-r²SCAN", "barrier_on_the_curves_eV": {"HSE06": 0.0, "DD-r²SCAN": 0.01, "HISS": 0.0, "r²SCAN": 0.0}, "Marcus's_barrier_eV": {"HISS": 0.03}, "emitted_light_eV": {"DD-r²SCAN": 0.15}, "no_cross_section": "No usable electron–phonon coupling was obtained."}, "hole_capture": {"reaction": "v_Zn(-1) + h⁺ → v_Zn(0)", "centre": "attractive", "energy_released_eV": {"HSE06": 0.63, "DD-r²SCAN": 0.6, "HISS": 0.81, "r²SCAN": -0.07}, "barrier_rests_on_an_extended_curve_in": "HSE06, DD-r²SCAN, HISS and r²SCAN", "barrier_on_the_curves_eV": {"HSE06": "0.1 to 0.3, by where the extension begins", "DD-r²SCAN": "0.1 to 0.3, by where the extension begins", "r²SCAN": "0.3 to 0.6, by where the extension begins"}, "Marcus's_barrier_eV": {"HISS": 0.1}, "absorbed_light_that_frees_the_carrier_eV": {"DD-r²SCAN": 2.66}, "no_cross_section": "The curves give none."}, "agreement_between_methods": {"the_level_lies": {"in the gap's lower half": "HSE06, DD-r²SCAN and HISS", "outside the gap": "r²SCAN"}, "the_electron's_capture_is": {"not inverted": "HSE06, HISS and r²SCAN", "inverted": "DD-r²SCAN"}, "the_hole's_capture_is": {"not inverted": "HSE06, DD-r²SCAN, HISS and r²SCAN"}, "range_of_λ_among_the_hybrids_as_percent_of_its_mean": 13}, "atoms_in_HSE06": {"orbital_that_takes_the_carrier": "By Löwdin's projections at x = 0.5 and one k-point, which can make like atoms differ, it has 35% on Se2 (mostly p) and 34% on Se1 (mostly p), and 6% on the half of the atoms that is furthest from the defect.", "bonds_and_near_distances_that_change_most_Å_from_0_to_-1": ["Se2–Se1 2.404 → 3.724", "Zn1–Se1 3.663 → 2.457", "Zn2–Se2 3.664 → 2.459", "Se4–Se2 3.630 → 3.779", "Se3–Se2 3.626 → 3.775", "Se4–Se1 3.630 → 3.775", "Se7–Zn1 2.397 → 2.499", "Zn2–Se6 2.397 → 2.498", "Se5–Zn1 2.371 → 2.456"], "shortest_distances_between_a_vacancy's_neighbours_Å": ["Se–Se 2.40 → 3.72 (4.01 in the perfect crystal)", "Se–Se 3.63 → 3.77 (4.01 in the perfect crystal)", "Se–Se 3.63 → 3.77 (4.01 in the perfect crystal)", "Se–Se 3.63 → 3.77 (4.01 in the perfect crystal)", "Se–Se 3.63 → 3.78 (4.01 in the perfect crystal)", "Se–Se 3.77 → 3.72 (4.01 in the perfect crystal)"], "columns": "atom | place at x = 0, in Å from the defect's middle | move to x = 1, in Å | moments at x = 0 and 1, in μB | Bader charges likewise", "nearest_atoms": ["Se1 | 1.51 0.85 0.85 | -0.11 0.46 0.46 | 0.00 0.28 | -0.42 -0.67", "Se2 | 1.51 -0.85 -0.85 | -0.10 -0.47 -0.47 | 0.00 0.31 | -0.42 -0.66", "Se3 | -1.35 -1.33 1.33 | 0.05 0.02 -0.02 | 0.00 0.02 | -0.80 -0.80", "Se4 | -1.35 1.33 -1.33 | 0.05 -0.02 0.02 | 0.00 0.02 | -0.80 -0.80", "Zn1 | -0.34 3.09 3.09 | 0.34 -0.35 -0.35 | 0.00 0.02 | 0.83 0.85", "Zn2 | -0.34 -3.09 -3.09 | 0.33 0.34 0.34 | 0.00 0.02 | 0.83 0.85", "Se5 | -1.46 4.25 1.35 | 0.04 -0.03 0.04 | 0.00 0.01 | -0.84 -0.85", "Se6 | 1.43 -4.23 -4.23 | -0.03 0.03 0.03 | 0.00 0.03 | -0.85 -0.84", "Se7 | 1.43 4.23 4.23 | -0.03 -0.03 -0.03 | 0.00 0.03 | -0.85 -0.84"]}, "curves_in_HSE06": {"columns": "x | Q in u½Å | the cell's energy in eV above its own minimum, of v_Zn(0) | of v_Zn(-1). Brackets mark a point that the curve leaves out, as one charge's electrons are changing their state there or before it, and a dash one that wasn't obtained.", "points": ["-0.38 | -4.54 | 2.675 | –", "-0.30 | -3.64 | 1.456 | –", "-0.22 | -2.62 | 0.624 | –", "-0.17 | -1.99 | 0.323 | (2.712)", "0.00 | 0.00 | 0.000 | 1.855", "0.17 | 1.99 | 0.168 | 1.238", "0.33 | 3.98 | 0.478 | 0.854", "0.50 | 5.97 | 0.724 | 0.581", "0.67 | 7.97 | 0.782 | 0.341", "0.83 | 9.96 | (0.667) | 0.119", "1.00 | 11.95 | (0.550) | 0.000", "1.20 | 14.34 | (0.891) | 0.372", "1.24 | 14.87 | (1.130) | 0.617", "1.34 | 16.00 | (1.959) | 1.453", "1.42 | 16.98 | (3.178) | 2.675"]}, "host_crystal": {"primitive_cell_Å": ["2.8333 -2.8333 0.0000", "-2.8333 0.0000 -2.8333", "2.8333 2.8333 0.0000"], "supercell_matrix": [[-3, 0, 3], [-3, 0, -3], [-3, -6, -3]], "nearest_image_Å": 17, "means_over_directions_in_r²SCAN": {"optical_permittivity": 6.41, "static_permittivity": 9.46, "mean_longitudinal_optical_phonon_meV": 31}, "masses_of_one_band_and_valley_in_HSE06": {"electron": {"density_of_states": 0.13, "harmonic_mean": 0.13}, "hole": {"density_of_states": 0.92, "harmonic_mean": 0.28}}}, "notes_on_the_results": {"notes_with_values_in_HSE06_unless_they_name_another_method": ["In r²SCAN the search's lowest v_Zn(0) had a net spin of 2 μB, but that method's values here are at HSE06's spin.", "At the other charge's structure v_Zn(0) has a lower electronic state than the one whose values are given: by 0.47 eV in HISS (net spin 2 μB).", "This v_Zn(-1) lies 0.03 eV above the lowest that was found at that charge. The level between the two charges' lowest states is at 0.60 eV from the valence band's edge.", "In HSE06 an atom moves by over 0.6 Å, so one straight vibration describes the change only roughly.", "In DD-r²SCAN, HISS and r²SCAN a curve has a hump between the minima, so the straight line is a poor path, and its barriers, phonon energies and cross-sections may be far off.", "In HISS an atom ended over 0.25 Å from its start, so the values are for another structure than HSE06's.", "In HISS the relaxation energy of v_Zn(0) is from a calculated point that the curves leave out, where the carrier has partly spread. The extended curve passes above it, at 1.41 eV, since the spreading lowers that point and the extension can overshoot, so the hole's barrier is rough.", "In r²SCAN the level lies outside the gap, so one of the two charges would give up its carrier to a band."]}, "run_times": ["HSE06 relaxation and search for lower electronic states in our DFT code, 3 runs (215 atoms): 24 to 59 s each on one H100.", "HSE06 in our DFT code: both charges' relaxations, the points of both curves, and the searches for lower electronic states (215 atoms): 350 s on one H100.", "HSE06 relaxation of the perfect supercell, and band edges in the primitive cell, in our DFT code (216 atoms): 13 s on one H100.", "HSE06 electron–phonon couplings with the band edges in our DFT code (215 atoms): 72 s on one H100.", "DD-r²SCAN in our DFT code: both charges' relaxations, the points of both curves, and the searches for lower electronic states (215 atoms): 475 s on one H100.", "DD-r²SCAN relaxation of the perfect supercell, and band edges in the primitive cell, in our DFT code (216 atoms): 15 s on one H100.", "HISS in our DFT code: both charges' relaxations, the points of both curves, and the searches for lower electronic states (215 atoms): 377 s on one H100.", "HISS relaxation of the perfect supercell, and band edges in the primitive cell, in our DFT code (216 atoms): 26 s on one H100.", "r²SCAN in our DFT code: both charges' relaxations, the points of both curves, and the searches for lower electronic states (215 atoms): 2,520 s on 32 vCPUs (AMD EPYC 9755).", "r²SCAN relaxation of the perfect supercell, and band edges in the primitive cell, in our DFT code (216 atoms): 143 s on 32 vCPUs (Intel Xeon)."]}